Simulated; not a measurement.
{"formula": "KNdP4O12", "space_group": "P2_1", "property": "band gap under pressure", "method": {"name": "r²SCAN, from cells of slightly less and more volume with the shape and atoms relaxed, at 0 K", "program": "our DFT code", "known_error": "In our tests of r²SCAN on nine mostly stiff crystals without moments, the gap's dE/d ln V was on average 1.0 eV from the measured one and its dE/dP 7 meV per GPa, though a soft crystal's error per GPa can be many times that; none of those tests used our PAW files with 4f in the core."}, "notes": ["With 4f held in the core, the band edges are those of the other electrons, and the real crystal may have a 4f level between them.", "The remaining notes are on the crystal's structure and ground state.", "Nd is calculated as trivalent, with its 4f electrons held in the core, so their moment and levels are left out. Its PAW file is pslibrary's, regenerated with an added f projector that was set by agreement with VASP.", "The gap in r²SCAN is usually too narrow, but the 4f levels that are left out, above all Pr's and Tb's, can really lie inside a wide gap, and make the real one narrower still."], "structure": {"cell": {"a": 7.301, "b": 8.473, "c": 8.022, "beta": 91.95}, "sites": [["K", "2a", 0.2305, 0.0117, 0.2798], ["Nd", "2a", 0.2649, 0.6967, 0.7572], ["P", "2a", 0.0659, 0.0732, 0.901], ["P", "2a", 0.121, 0.4435, 0.3973], ["P", "2a", 0.3979, 0.2755, 0.8963], ["P", "2a", 0.501, 0.5486, 0.3803], ["O", "2a", 0.0365, 0.2896, 0.3501], ["O", "2a", 0.0424, 0.5793, 0.2753], ["O", "2a", 0.0648, 0.604, 0.9641], ["O", "2a", 0.1099, 0.501, 0.5716], ["O", "2a", 0.1841, 0.9316, 0.9258], ["O", "2a", 0.1871, 0.228, 0.874], ["O", "2a", 0.331, 0.9488, 0.6127], ["O", "2a", 0.3298, 0.4353, 0.3448], ["O", "2a", 0.4162, 0.4356, 0.823], ["O", "2a", 0.4622, 0.2458, 0.0718], ["O", "2a", 0.4696, 0.6499, 0.5285], ["O", "2a", 0.4914, 0.652, 0.2144]], "relaxed_in": "r²SCAN", "starting_structure": "a measured one from the Crystallography Open Database"}, "values": {"gap_slope_with_pressure_meV_per_GPa": 73.1, "gap_slope_with_log_volume_eV": -3.49, "least_direct_gap_slope_with_log_volume_eV": -3.02, "hydrostatic_bulk_modulus_GPa": 47.8}, "ground_state": {"method": "r²SCAN", "program": "our DFT code", "energy_above_hull_meV_per_atom": 0, "band_gap_eV": 6.23, "magnetic_order_without_4f_moments": "none"}, "notes_on_the_results": {"notes": ["With 2% less and more volume (steps of 0.02 in ln V), and the shape and atoms relaxed, the pressure changes by +0.99 and −0.92 GPa, which is a bulk modulus of 47.8 GPa. Each 1% of volume changes a by 0.38%, b by 0.40% and c by 0.22%, and the angles too.", "The r²SCAN gap changes by +68 meV when squeezed and by −72 meV when stretched, so dE/d ln V is −3.49 eV and dE/dP is 73.1 meV per GPa.", "The least direct gap changes by +62 meV when squeezed and by −59 meV when stretched, so its dE/d ln V is −3.02 eV and its dE/dP is 63.3 meV per GPa."]}, "run_times": {"this_property": ["Our DFT code, r²SCAN relaxation in a fixed cell, 7 runs (36 atoms, 90 k-points): from 48 s (6 steps) to 3.6 min (8 steps) on 16 vCPUs, summing to 14 min.", "Our DFT code, r²SCAN single point with band energies, 3 runs (36 atoms, bands at 37 k-points): from 15 s (24 k-points) to 32 s (3×3×3 k-mesh) on 16 vCPUs, summing to 72 s.", "Together these used 4.0 vCPU-hours."]}}